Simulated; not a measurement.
{"material": "amorphous SiO₂/largely crystalline HfO₂ with an oxide layer of 50% Dy and 50% W", "family": "dipole layers between amorphous silica and largely crystalline hafnia", "design": {"dopant": "Dy", "codopant": "W", "share": 50}, "added_cations_1e14_per_cm2": {"Dy": 3.63, "W": 3.63}, "method": "Learned potentials made this structure. NEP89 quenched the two films, and PET-MAD relaxed them, and then, with every mass set to 25 u, melted the middle of the stack at 5000 K, held it at 3200 K for 4.5 ps, cooled it to 1400 K in 9 ps and then to 100 K, and relaxed it. r²SCAN in our DFT code at 500 eV (PAW, Γ point, dipole correction) then relaxed it for up to 12 steps, towards 0.12 eV/Å. Atoms tagged 0 stayed where the potentials put them, and those tagged 2 moved as one body. The undoped stacks' and crystalline oxides' values were calculated beforehand in our DFT code, with the same PAW files. A threshold shift is the vacuum step of a blank, which is the same stack with a layer of HfO₂, less this stack's. The learned potential is poor for open 4f shells, so it melted Y in place of Dy, and only the DFT relaxation tells the two apart. There Dy is trivalent, with its 4f electrons held in the core, so their levels are left out of the gap.", "check_against_measurements": "This method missed its check: for six elements, differences between mean shifts were 0.32 V off, where 0.25 was allowed and predicting no change gives 0.44. That supports a large change's direction, and not its size. The other quantities are unchecked. Measured with Dy alone, in other stacks: about −0.25 V from a 1 nm cap, of which an unknown share reached the interface (Van Elshocht et al., Journal of Vacuum Science and Technology B 27, 209, 2009). No measured shift was compared for W.", "limits": "There is no silicon channel, gate metal or fixed charge, and the layer was put at the interface by hand. The potentials have no explicit long-range electrostatics. PET-MAD's energies favour large dipoles more than r²SCAN's do, so it probably exaggerates differences between layers. The slab's free faces can set its gap. The melt's height is fixed by an assumed volume for each oxide, which the added thickness mostly repeats.", "note": "This is one small glass. Its step scatters from glass to glass by 0.6 to 1.2 V, depending on the layer, so only the mean of many is a prediction. A state's shares are as our DFT code divides it among the atoms, and another division would give other shares.", "caution": "Some of these results are doubtful; see the notes after them.", "zero_of_the_shifts": "The blank only adds HfO₂ to HfO₂, which should shift nothing, yet its vacuum step lies 0.26 ± 0.05 V from that of the stack with no layer, for an unknown cause. So the zero of these shifts is unsure by about that much, and those from the blank were mostly more negative than the measured ones.", "threshold_shift_of_all_cells_V": {"mean": -0.297, "standard_error": 0.073, "cells": 128, "mean_from_the_stack_with_no_layer": -0.032}, "r2SCAN": {"vacuum_step_hafnia_less_silica_eV": -1.303, "slab_gap_eV": 3.468, "highest_filled_state_shares": {"O": 0.93, "Si": 0.0, "Hf": 0.01, "Dy": 0.06, "W": 0.01}, "lowest_empty_state_shares": {"O": 0.37, "Si": 0.0, "Hf": 0.09, "Dy": 0.01, "W": 0.53}, "threshold_shift_V": -0.337, "largest_force_left_eV_per_angstrom": 0.093, "dopants": {"Dy": {"effective_coordination_number": 5.38, "oxygen_bond_angstrom": 2.25, "share_of_its_oxygens_on_Si": 0.09, "share_of_its_oxygens_on_Hf": 0.73}, "W": {"effective_coordination_number": 4.16, "oxygen_bond_angstrom": 1.822, "share_of_its_oxygens_on_Si": 0.05, "share_of_its_oxygens_on_Hf": 0.63}}, "Si_O_Si_bridges": 47, "oxygens_on_one_Si": 2, "O_O_bonds": 0}, "HSE06_on_that_structure": {"vacuum_step_hafnia_less_silica_eV": -1.411, "slab_gap_eV": 4.51}, "structure_from_the_learned_potentials": {"cell_angstrom": [10.5, 10.5, 30.0], "elements": "O O Si O Si O Si O O O O Si O Si O O Si O O O O O O Si O O O O Si O O O Si Si Si O O Si O O Si O Si O O Si Si O O Si O Si Si O Si Si O O O O O O O O O O O Si O O Si Si O O Hf Hf O O O Hf Hf O O O O Hf Hf O Hf O Hf Hf O O O O O O O Hf Hf O O O O O O O O O Hf Hf O O O Hf Hf O O Hf O Hf O O O O Hf O Hf Hf O Hf Hf O O O O O Hf O Hf O O O O Dy O O O O O O O Dy Dy Dy W O W O O O W O O W O O O O", "tags": "00001100111011010101000000110000100001011011001110101111010001100100101011122122111212212221211121221111211112211212122221222111222112221212122111111111111111111111111111", "positions_angstrom": [[2.664, 7.051, 7.484], [5.564, 3.476, 7.955], [6.219, 0.589, 6.985], [2.446, 10.055, 8.895], [4.341, 4.085, 11.836], [6.439, 10.187, 10.092], [6.163, 3.412, 6.455], [1.375, 8.033, 5.451], [8.28, 9.385, 11.707], [6.77, 6.559, 10.092], [0.004, 7.708, 12.193], [8.824, 4.387, 7.273], [4.936, 5.63, 11.882], [6.566, 2.102, 12.201], [7.292, 1.156, 8.097], [0.755, 5.43, 11.128], [5.41, 6.345, 5.961], [4.186, 7.089, 9.846], [6.736, 7.254, 5.652], [0.192, 9.816, 10.306], [0.376, 8.959, 7.702], [8.032, 5.595, 7.953], [9.531, 3.603, 8.513], [0.558, 3.048, 8.535], [3.46, 4.846, 8.534], [6.916, 9.828, 6.251], [4.018, 1.602, 15.422], [6.656, 2.19, 10.587], [0.179, 8.973, 6.104], [4.008, 6.889, 5.267], [3.392, 2.081, 8.555], [5.607, 4.732, 5.637], [1.19, 3.905, 11.49], [7.649, 8.38, 6.443], [3.836, 6.4, 8.411], [9.908, 4.815, 6.132], [5.872, 1.86, 5.988], [9.496, 10.407, 11.198], [5.21, 6.528, 7.56], [1.335, 7.678, 9.844], [9.601, 2.145, 13.212], [7.77, 8.082, 8.053], [5.407, 6.88, 10.921], [9.343, 6.874, 9.911], [9.162, 8.438, 5.805], [3.307, 0.58, 7.933], [7.978, 6.796, 9.034], [0.122, 3.24, 12.515], [9.667, 2.021, 14.789], [0.934, 4.253, 6.027], [2.725, 3.963, 12.117], [4.21, 3.451, 8.819], [7.296, 1.02, 9.677], [6.281, 0.438, 12.615], [1.11, 9.145, 9.145], [6.659, 9.615, 11.591], [0.987, 2.714, 5.405], [4.537, 3.512, 10.363], [1.383, 4.032, 7.556], [1.86, 5.415, 5.393], [4.829, 0.07, 7.681], [1.131, 3.078, 10.058], [8.822, 0.938, 10.151], [2.594, 0.757, 6.478], [7.766, 3.491, 6.473], [7.997, 2.46, 12.847], [0.278, 0.039, 5.598], [2.464, 6.873, 5.864], [5.763, 8.267, 11.77], [0.528, 1.597, 7.787], [0.229, 6.907, 10.77], [1.073, 1.298, 6.257], [7.58, 6.884, 20.386], [2.231, 3.269, 20.493], [8.696, 5.128, 20.631], [2.456, 8.714, 24.312], [0.986, 8.717, 22.919], [8.283, 5.03, 15.677], [8.956, 8.725, 22.711], [2.458, 1.712, 24.312], [8.693, 8.786, 20.602], [10.056, 10.436, 20.98], [7.481, 9.043, 18.792], [1.31, 10.465, 24.733], [10.411, 1.658, 18.962], [2.457, 5.21, 24.31], [10.374, 3.463, 23.196], [9.941, 3.74, 17.341], [7.71, 5.215, 24.296], [3.755, 6.963, 24.682], [5.12, 6.964, 23.206], [3.432, 1.696, 20.744], [3.754, 10.463, 24.687], [7.553, 3.427, 20.801], [1.494, 8.676, 14.698], [2.214, 7.057, 20.808], [8.957, 1.714, 22.714], [7.485, 1.694, 18.852], [0.989, 5.213, 22.913], [5.118, 10.464, 23.209], [6.137, 7.111, 18.907], [4.733, 1.694, 19.245], [4.827, 10.439, 21.084], [10.236, 5.244, 19.316], [3.702, 8.718, 22.726], [5.172, 0.26, 17.307], [10.044, 7.047, 21.078], [4.894, 3.426, 21.037], [4.85, 7.062, 20.997], [6.232, 8.715, 22.913], [5.121, 3.463, 23.206], [0.859, 3.506, 19.012], [10.091, 3.379, 20.967], [6.234, 1.712, 22.92], [7.727, 4.71, 18.651], [10.375, 6.964, 23.195], [3.5, 8.674, 20.571], [9.007, 6.967, 24.664], [6.564, 10.462, 24.731], [7.709, 8.716, 24.298], [8.96, 5.216, 22.711], [0.802, 7.013, 19.384], [1.31, 3.464, 24.733], [9.005, 10.467, 24.674], [3.706, 1.711, 22.726], [2.313, 0.059, 20.405], [0.996, 10.281, 18.782], [4.954, 8.784, 19.143], [7.712, 1.713, 24.302], [10.372, 10.467, 23.199], [3.754, 3.46, 24.682], [6.084, 0.019, 19.325], [8.836, 1.671, 20.55], [6.234, 5.215, 22.912], [6.565, 3.468, 24.727], [1.312, 6.962, 24.727], [4.669, 9.084, 15.007], [9.005, 3.466, 24.667], [8.781, 8.722, 17.044], [3.706, 5.21, 22.726], [6.125, 3.393, 19.269], [0.988, 1.715, 22.917], [6.566, 6.966, 24.726], [7.523, 0.019, 20.838], [9.998, 0.705, 12.498], [9.178, 1.548, 16.79], [2.282, 6.789, 16.4], [5.052, 5.229, 18.904], [5.34, 3.065, 12.701], [4.68, 7.127, 17.241], [2.522, 2.824, 17.823], [7.583, 6.947, 17.452], [0.474, 6.068, 14.437], [3.178, 8.876, 16.411], [5.858, 0.148, 15.152], [3.531, 5.23, 20.576], [8.901, 5.344, 17.224], [7.773, 10.288, 16.272], [3.459, 5.76, 17.186], [3.821, 4.626, 15.968], [10.269, 10.179, 17.118], [2.196, 5.37, 18.652], [0.157, 7.7, 14.088], [2.533, 0.316, 17.529], [10.094, 6.753, 17.218], [3.965, 1.801, 17.17], [9.192, 8.198, 15.032], [10.035, 8.636, 19.045], [2.139, 8.505, 18.75], [5.374, 2.976, 17.325]]}, "structure_after_r2SCAN": {"cell_angstrom": [10.5, 10.5, 30.0], "elements": "O O Si O Si O Si O O O O Si O Si O O Si O O O O O O Si O O O O Si O O O Si Si Si O O Si O O Si O Si O O Si Si O O Si O Si Si O Si Si O O O O O O O O O O O Si O O Si Si O O Hf Hf O O O Hf Hf O O O O Hf Hf O Hf O Hf Hf O O O O O O O Hf Hf O O O O O O O O O Hf Hf O O O Hf Hf O O Hf O Hf O O O O Hf O Hf Hf O Hf Hf O O O O O Hf O Hf O O O O Dy O O O O O O O Dy Dy Dy W O W O O O W O O W O O O O", "tags": "00001100111011010101000000110000100001011011001110101111010001100100101011122122111212212221211121221111211112211212122221222111222112221212122111111111111111111111111111", "positions_angstrom": [[2.664, 7.051, 7.484], [5.564, 3.476, 7.955], [6.219, 0.589, 6.985], [2.446, 10.055, 8.895], [4.364, 4.082, 11.828], [6.465, 10.168, 10.05], [6.163, 3.412, 6.455], [1.375, 8.033, 5.451], [8.301, 9.356, 11.677], [6.781, 6.546, 10.082], [0.187, 7.686, 12.116], [8.824, 4.387, 7.273], [4.952, 5.626, 11.869], [6.592, 2.106, 12.166], [7.292, 1.156, 8.097], [0.774, 5.385, 11.029], [5.41, 6.345, 5.961], [4.193, 7.088, 9.842], [6.736, 7.254, 5.652], [0.206, 9.761, 10.29], [0.376, 8.959, 7.702], [8.032, 5.595, 7.953], [9.531, 3.603, 8.513], [0.558, 3.048, 8.535], [3.46, 4.846, 8.534], [6.916, 9.828, 6.251], [4.278, 1.31, 15.161], [6.681, 2.19, 10.555], [0.179, 8.973, 6.104], [4.008, 6.889, 5.267], [3.392, 2.081, 8.555], [5.607, 4.732, 5.637], [1.22, 3.885, 11.458], [7.649, 8.38, 6.443], [3.836, 6.4, 8.411], [9.908, 4.815, 6.132], [5.872, 1.86, 5.988], [9.514, 10.374, 11.161], [5.21, 6.528, 7.56], [1.378, 7.637, 9.759], [9.635, 2.123, 13.138], [7.77, 8.082, 8.053], [5.419, 6.873, 10.908], [9.359, 6.884, 9.899], [9.162, 8.438, 5.805], [3.307, 0.58, 7.933], [7.986, 6.795, 9.031], [0.144, 3.235, 12.479], [9.715, 1.936, 14.702], [0.934, 4.253, 6.027], [2.746, 3.958, 12.093], [4.21, 3.451, 8.819], [7.317, 1.01, 9.666], [6.331, 0.434, 12.547], [1.13, 9.125, 9.125], [6.681, 9.594, 11.541], [0.987, 2.714, 5.405], [4.556, 3.508, 10.356], [1.383, 4.032, 7.556], [1.86, 5.415, 5.393], [4.829, 0.07, 7.681], [1.154, 3.035, 10.043], [8.846, 0.91, 10.12], [2.594, 0.757, 6.478], [7.766, 3.491, 6.473], [8.035, 2.448, 12.793], [0.278, 0.039, 5.598], [2.464, 6.873, 5.864], [5.777, 8.263, 11.732], [0.528, 1.597, 7.787], [0.282, 6.871, 10.69], [1.073, 1.298, 6.257], [7.908, 6.582, 20.139], [2.564, 2.994, 20.181], [9.009, 4.83, 20.352], [2.791, 8.439, 24.019], [1.321, 8.442, 22.626], [8.709, 4.859, 15.368], [9.292, 8.45, 22.418], [2.793, 1.437, 24.019], [8.999, 8.492, 20.34], [10.398, 10.15, 20.674], [7.726, 8.715, 18.579], [1.645, 10.19, 24.44], [10.736, 1.409, 18.708], [2.792, 4.935, 24.017], [10.709, 3.188, 22.904], [10.265, 3.484, 17.094], [8.046, 4.94, 24.003], [4.09, 6.687, 24.389], [5.455, 6.689, 22.913], [3.759, 1.432, 20.463], [4.089, 10.188, 24.394], [7.868, 3.136, 20.52], [1.907, 8.547, 14.546], [2.552, 6.776, 20.518], [9.292, 1.439, 22.421], [7.807, 1.415, 18.564], [1.324, 4.937, 22.62], [5.453, 10.189, 22.916], [6.439, 6.876, 18.676], [5.041, 1.434, 18.951], [5.17, 10.179, 20.794], [10.57, 4.966, 19.074], [4.038, 8.443, 22.433], [5.44, -0.038, 17.044], [10.387, 6.794, 20.793], [5.223, 3.153, 20.745], [5.2, 6.793, 20.661], [6.567, 8.44, 22.62], [5.456, 3.188, 22.913], [1.184, 3.258, 18.714], [10.414, 3.104, 20.704], [6.57, 1.437, 22.627], [8.061, 4.401, 18.358], [10.711, 6.689, 22.902], [3.79, 8.409, 20.288], [9.342, 6.692, 24.371], [6.899, 10.187, 24.438], [8.044, 8.44, 24.005], [9.295, 4.941, 22.418], [1.122, 6.738, 19.09], [1.645, 3.189, 24.44], [9.341, 10.192, 24.382], [4.041, 1.436, 22.433], [2.645, -0.216, 20.171], [1.292, 10.016, 18.558], [5.201, 8.54, 18.832], [8.047, 1.438, 24.009], [10.707, 10.192, 22.906], [4.09, 3.184, 24.389], [6.38, -0.251, 19.05], [9.158, 1.402, 20.281], [6.57, 4.94, 22.619], [6.9, 3.192, 24.434], [1.648, 6.686, 24.434], [5.1, 8.858, 14.751], [9.34, 3.191, 24.374], [9.12, 8.463, 16.85], [4.041, 4.935, 22.433], [6.448, 3.126, 18.962], [1.323, 1.44, 22.624], [6.901, 6.691, 24.433], [7.856, -0.245, 20.551], [10.04, 0.689, 12.434], [9.428, 1.281, 16.668], [2.726, 6.6, 16.154], [5.344, 4.934, 18.591], [5.376, 3.068, 12.674], [5.127, 6.848, 16.959], [2.83, 2.621, 17.49], [7.993, 6.66, 17.257], [0.96, 5.915, 14.18], [3.666, 8.665, 16.232], [6.239, -0.051, 14.972], [3.846, 4.947, 20.279], [9.264, 5.105, 16.949], [8.08, 10.01, 16.138], [3.861, 5.501, 16.907], [4.194, 4.396, 15.655], [10.592, 9.943, 16.896], [2.533, 5.122, 18.346], [0.57, 7.554, 13.954], [2.864, 0.092, 17.35], [10.523, 6.457, 16.993], [4.242, 1.548, 16.899], [9.583, 7.954, 14.904], [10.31, 8.354, 18.765], [2.428, 8.262, 18.501], [5.712, 2.668, 17.02]]}, "notes_on_the_results": {"known_limit": "Where our DFT code holds a lanthanide's 4f shell in the core, it uses pslibrary's PAW files with an added f projector. That projector was set by agreement with VASP, so a repeat in VASP isn't wholly independent. "}, "run_times": ["melt and quench of 2 cells with the learned potential PET-MAD, 64 runs (170 atoms): 2,054 to 5,430 s each on 4 vCPUs (AMD EPYC, Intel Xeon).", "r²SCAN relaxation in our DFT code, 128 runs (170 atoms): 115 to 960 s each on 16 vCPUs (AMD EPYC, Intel Xeon).", "HSE06 single point in our DFT code, 4 runs (170 atoms): 704 to 1,156 s each on 16 vCPUs (AMD EPYC, Intel Xeon)."]}